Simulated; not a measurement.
{"formula": "Ba2CaB2S6", "space_group": "C2/m", "property": "relaxed structure and formation energy", "method": {"name": "r²SCAN", "program": "dft", "known_error": "On compounds other than oxides and halides in our tests, it missed measured formation enthalpies by 0.06 eV per atom and volumes by 1.6% on average. Its competing phases and elements may have used any of our builds. Put on one zero, their energies agreed within 0.13 meV per atom in nine of ten, but about one magnetic run in fifty ended in another state."}, "notes": ["A learned potential took the relaxation's first steps, and DFT finished it. No distortion of lower symmetry was looked for, except any that an order of spins or orbitals brings, so the crystal may be unstable against one.", "The hull is built from a list of measured and predicted phases of these elements, in the same method. Most of those were relaxed by a learned potential and then loosely by DFT, which in a few left the potential's cell as it was.", "A label such as S1 counts that element's sites, in the structure's order.", "Our list of phases has no other structure of this formula, so none was compared.", "The gap in r²SCAN is typically 20 to 30% too narrow, by our tests."], "values": {"formation_energy_eV_per_atom": -1.619, "energy_above_hull_meV_per_atom": 31, "cohesive_energy_eV_per_atom": 4.92, "band_gap_eV": 2.54, "gap_is_direct": false, "least_direct_gap_eV": 2.56, "density_g_per_cm3": 3.3, "volume_Å3_per_atom": 24.17, "magnetic_order": "none", "dimensions_of_bonding": 3, "is_polar": false, "nearest_neighbours_Å": {"B–S": 1.81, "Ca–S": 2.79, "Ba–S": 3.28}, "neighbours": {"Ba": "9 S at 3.28 to 3.45 Å", "Ca": "6 S at 2.79 Å [CaS₆ octahedron, angles 77 to 103°]", "B": "3 S (1 at 1.81 and 2 at 1.82 Å)", "S1": "1 B at 1.81 Å, 1 Ca at 2.79 Å and 3 Ba (1 at 3.29 and 2 at 3.45 Å)", "S2": "1 B at 1.82 Å, 1 Ca at 2.79 Å and 3 Ba (1 at 3.28, 1 at 3.35 and 1 at 3.38 Å)"}, "shortest_distances_of_other_pairs_Å": {"Ba–B": 3.76}, "lowest_mixture_of_other_formulas": [{"formula": "Ba7B4S13", "space_group": "C2/c", "share_of_atoms": 0.436, "formation_energy_eV_per_atom": -1.745, "structure_is_from": "the Materials Project"}, {"formula": "BaB2S4", "space_group": "Cc", "share_of_atoms": 0.382, "formation_energy_eV_per_atom": -1.154, "structure_is_from": "the Materials Project"}, {"formula": "CaS", "space_group": "Fm-3m", "share_of_atoms": 0.182, "formation_energy_eV_per_atom": -2.461, "structure_is_from": "the Materials Project"}], "energy_above_that_mixture_meV_per_atom": 31}, "structure": {"cell": {"a": 11.569, "b": 6.582, "c": 8.014, "beta": 119.38}, "sites": [["Ba", "4i", 0.2086, 0, 0.7064], ["Ca", "2a", 0, 0, 0], ["B", "4i", 0.4525, 0, 0.2498], ["S", "4i", 0.2747, 0, 0.1555], ["S", "8j", 0.0442, 0.2624, 0.2982]], "relaxed_in": "r²SCAN", "before_relaxation": {"source": "a calculated one from the Open Quantum Materials Database", "space_group": "C2/m", "cell": {"a": 11.616, "b": 6.595, "c": 8.076, "beta": 119.3}, "sites": [["Ba", "4i", 0.2093, 0, 0.7081], ["Ca", "2a", 0, 0, 0], ["B", "4i", 0.4521, 0, 0.2493], ["S", "4i", 0.2747, 0, 0.157], ["S", "8j", 0.0434, 0.262, 0.2971]]}}, "notes_on_the_results": {"notes": ["Through its 9 S, Ba shares faces with 1 Ba and 1 Ca, edges with 4 Ba, 3 Ca and 3 B, and corners with 6 Ba and 3 B. Through its 6 S, Ca shares faces with 2 Ba, edges with 6 Ba, and corners with 6 B. Through its 3 S, B shares edges with 3 Ba, and corners with 3 Ba and 3 Ca.", "The formation energy is relative to bcc Ba, fcc Ca, α-rhombohedral B and orthorhombic S₈.", "No moments survive from a start with parallel spins.", "The band gap is indirect, from a point near k = (0.1, 0, −0.3) to Γ. At their nearest, the two edges' k-points lie 0.25 Å⁻¹ apart. The least direct gap lies at a point near k = (0.14, 0, −0.06). Here k is in the reciprocal axes of the conventional cell."]}, "run_times": {"relaxation_and_ground_state": ["The learned potential PET-MAD, first guess at the structure, which DFT may not use (11 atoms): 14 s on 4 vCPUs (AMD EPYC).", "r²SCAN single point, 2 runs (11 atoms): 12 s (36 k-points, spin-polarised) and 18 s (144 k-points) on 4 vCPUs (AMD EPYC).", "r²SCAN relaxation (11 atoms, 36 k-points, 5 steps): 13 s on 4 vCPUs (AMD EPYC).", "r²SCAN single point with band energies (11 atoms, 36 k-points, bands at 87 k-points): 9 s on 16 vCPUs (AMD EPYC).", "r²SCAN single point with band energies, 2 runs (11 atoms, 36 k-points): 10 s (bands at 10 k-points) and 15 s (bands at 24 k-points) on 4 vCPUs (AMD EPYC).", "Together these used 7.9 vCPU-minutes."]}}